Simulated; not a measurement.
{"material": "A free film of monoclinic (P2₁/c) HfO2 with (111) faces, 5 layers of cations thick, at its crystal's own lattice, with 2 × (O replaced by 2 F) on each face of the cell", "series": ["A free film of monoclinic (P2₁/c) HfO2 with (111) faces, 5 layers of cations thick, at its crystal's own lattice, with both faces ended alike. What changes is the ending.", "A free film of HfO2 with faces that come from the fluorite cube's {111}, 5 layers of cations thick, at its crystal's own lattice, with 2 × (O replaced by 2 F) on each face of the cell. What changes is the phase and its face.", "A free film of monoclinic (P2₁/c) HfO2 with (111) faces, 5 layers of cations thick, at its crystal's own lattice, with n × (O replaced by 2 F) on each face of the cell. What changes is the number n.", "A free film of a compound in the phase monoclinic (P2₁/c) with (111) faces, 5 layers of cations thick, at its crystal's own lattice, with 2 × (O replaced by 2 F) on each face of the cell. What changes is the compound."], "method": "Plane-wave PAW DFT in VASP 6.6.1, with static nuclei and a 600 eV cutoff, on a neutral periodic film of Hf20O36F8 with 14 Å of vacuum and a dipole correction. It was cut from the crystal's r²SCAN+rVV10 structure (indexed on a cell of 5.087, 5.183 and 5.249 Å at 90.0°, 99.3° and 90.0°), with a face of 7.262 × 7.377 Å at 114.9°. Energies are on a 1×2 k-mesh that is shifted off Γ. Levels are on a 2×2 one with Γ, which can miss a band's edge, and so are HSE06's energies, as differences from r²SCAN+rVV10's. One-shot HSE06 is HSE06's energy and levels on r²SCAN+rVV10's orbitals, without self-consistency. There is no vibrational energy, substrate or electrode. The learned potential PET-MAD, with an electrostatic term of ours, relaxed 1038 arrangements of a face on 3 cuts of the crystal, with the inside held, and then 73 whole films. With its steps, r²SCAN+rVV10 relaxed 3 structures, and this is the lowest that keeps the phase. The others ended +0.19 and +0.20 eV from it. No larger cell was searched, and no other phase unless the film fell into it. Every atom was free, with no symmetry. The other functionals' values are single points on that structure and on its crystal's. By our own marks, a film keeps its phase if at most a twentieth of its middle layers' bonds break, as few are new, and as vectors they lie within 0.42 Å of the crystal's on average. A bond that moves by over 1.2 Å counts as broken.", "known_errors": ["We have no measured energy for this sort of ending.", "The crystals' ionisation energies in HSE06, one-shot or self-consistent, against 9 from photoemission on oxides and GaN: 7% off on average (our mark is 10%), and 3 are too large in size; the changes between them are 71% off (mark 50%), and 24 of 27 go the right way. This missed our marks.", "A search with twice the effort, from another seed, found a lower form, by over 0.02 J/m², in 3 of 34 films with an ending or moved ions that keep their phase. The largest gain was 0.09 J/m², or 8% of their mean surface energy.", "The records give the forms so found, but a film with no such start may have missed as much.", "In PBEsol, Quantum ESPRESSO's energies for each area differ from VASP's by 1.1% on average, in 82 of our bare films.", "On average over the 348 of our bare HfO2 films that had both, one-shot HSE06 differs from self-consistent HSE06 by 0.3% in the energy for each area, +0.05 eV (+0.6%) in the ionisation energy and +0.13 eV (+2.5%) in the gap.", "Another code, our DFT code, with its own PAW files, puts the polar, antipolar and tetragonal crystals' r²SCAN+rVV10 energies over the monoclinic's within 2.1 meV per cation of VASP's, and within 3.5%."], "thickness_at_the_crystal's_density_nm": 1.41, "r²SCAN+rVV10_phase": "Of the 56 bonds that its middle has as cut, it has broken 0, and it has made 0 new. As vectors they lie 0.03 Å from the crystal's. The coordination there is 6.8. So it keeps its phase.", "energies": {"about": "The film's energy over that of its crystal and the gases, for the area of its two faces, so it's their mean. The cell takes up 8 HF and gives off 4 H2O, as free molecules at 0 K.", "surface_energy_J_per_m2": {"r²SCAN+rVV10": 0.226, "r²SCAN": 0.033, "PBEsol": 0.102, "LDA": 0.17, "one-shot HSE06": 0.036, "spread_as_percent_of_the_main_value": 85}, "the_compound's_usual_phase": "monoclinic (P2₁/c)", "the_film's_energy_over_that_phase's_crystal_and_the_gases_meV_per_cation": {"r²SCAN+rVV10": 68.4, "r²SCAN": 10.1, "PBEsol": 30.8, "LDA": 51.4, "one-shot HSE06": 11.0}, "coverage": "4.12 × (O replaced by 2 F) per nm²", "energy_of_the_change_from_the_bare_film_eV": {"for": "each (O replaced by 2 F)", "r²SCAN+rVV10": -2.281, "r²SCAN": -2.205, "PBEsol": -1.971, "LDA": -2.236, "one-shot HSE06": -1.993, "methods_agree_on_the_sign": "yes"}}, "r²SCAN+rVV10_stress": {"about": "The film's stress beyond its crystal's, as the mean of its two faces. It's positive where a face would shrink, and x is along the cell's first axis.", "surface_stress_N_per_m": {"xx": 2.29, "yy": 1.61, "xy": -0.17}}, "levels_eV": {"the_top's_vacuum_over_the_bottom's": {"r²SCAN+rVV10": 0.0, "r²SCAN": 0.0, "PBEsol": 0.0, "LDA": 0.0}, "about_the_edges": "Against the vacuum beside each face. The film's own edges are its last filled and first empty levels, wherever in the film they lie. The crystal's edges are those of the bulk, placed by the mean potential at the middle layers' cations, so they leave out surface states and confinement.", "the_film's_own_edges": {"r²SCAN+rVV10": {"top": {"ionisation_energy": 8.55, "electron_affinity": 3.83}, "bottom": {"ionisation_energy": 8.55, "electron_affinity": 3.83}, "gap": 4.73}, "one-shot HSE06": {"top": {"ionisation_energy": 9.31, "electron_affinity": 3.36}, "bottom": {"ionisation_energy": 9.31, "electron_affinity": 3.36}, "gap": 5.95}}, "the_crystal's_edges": {"r²SCAN+rVV10": {"top": {"ionisation_energy": 8.55, "electron_affinity": 3.99}, "bottom": {"ionisation_energy": 8.55, "electron_affinity": 3.99}, "gap": 4.56}, "one-shot HSE06": {"top": {"ionisation_energy": 9.28, "electron_affinity": 3.53}, "bottom": {"ionisation_energy": 9.28, "electron_affinity": 3.53}, "gap": 5.75}}, "change_in_the_crystal's_ionisation_energy_from_the_bare_film_as_the_faces'_mean": {"r²SCAN+rVV10": 1.19, "one-shot HSE06": 1.18, "methods_agree_on_the_sign": "yes"}}, "r²SCAN+rVV10_structure": {"about": "Coordinations are Hoppe's effective ones, with their weighted bond lengths. An anion's charge is Bader's, with its hydrogens'. A face's anions are those down to 1.2 Å under its outer layer of cations.", "space_group_within_0.05_A": "P-1", "its_cut_leaves_two_like_faces": true, "the_crystal": {"coordination": 6.8, "bond_A": 2.125, "bader_charge_e": 2.65, "anions": ["4 O on 3 cations at 2.08 Å, -1.30 e", "4 O on 4 cations at 2.19 Å, -1.35 e"]}, "layers_of_cations_from_the_top": {"coordination": [6.0, 6.7, 6.8, 6.7, 6.0], "bond_A": [2.09, 2.123, 2.126, 2.123, 2.09], "bader_charge_e": [2.68, 2.65, 2.65, 2.65, 2.68]}, "spacings_between_them_A": [2.826, 2.813, 2.813, 2.826], "their_changes_from_the_crystal's_percent": [0.6, 0.1, 0.1, 0.6], "each_face's_anions_and_any_foreign_ones_inside": {"top": ["2 F on 1 cation at 1.91 Å, -0.69 e", "2 F on 2 cations at 2.12 Å, -0.75 e", "3 O on 3 cations at 2.11 Å, -1.29 e", "2 O on 4 cations at 2.18 Å, -1.34 e"], "bottom": ["2 F on 1 cation at 1.91 Å, -0.69 e", "2 F on 2 cations at 2.12 Å, -0.75 e", "3 O on 3 cations at 2.11 Å, -1.29 e", "2 O on 4 cations at 2.18 Å, -1.34 e"]}, "cell_A": [[7.262, 0.0, 0.0], [-3.105, 6.691, 0.0], [0.0, 0.0, 28.7]], "fractional_positions": {"F": "0.7315 0.4808 0.7557; 0.4228 0.6422 0.7478; 0.3208 0.2309 0.7380; 0.5405 0.0186 0.7207; 0.0206 0.1316 0.2793; 0.2402 0.9193 0.2621; 0.1381 0.5080 0.2522; 0.8295 0.6693 0.2443", "O": "0.9960 0.3425 0.7241; 0.9535 0.8591 0.7148; 0.1834 0.6881 0.6804; 0.5712 0.5049 0.6715; 0.1270 0.1636 0.6623; 0.7783 0.2737 0.6539; 0.6891 0.9049 0.6404; 0.3507 0.0115 0.6298; 0.9033 0.6697 0.6240; 0.2946 0.5026 0.6178; 0.5381 0.3348 0.5793; 0.9362 0.1696 0.5728; 0.4848 0.8227 0.5661; 0.1504 0.9343 0.5554; 0.0467 0.5583 0.5422; 0.7146 0.6696 0.5329; 0.2638 0.3297 0.5245; 0.6596 0.1576 0.5180; 0.9015 0.9926 0.4820; 0.2973 0.8206 0.4755; 0.8464 0.4807 0.4671; 0.5143 0.5920 0.4578; 0.4106 0.2159 0.4446; 0.0762 0.3275 0.4339; 0.6248 0.9807 0.4272; 0.0229 0.8155 0.4207; 0.2664 0.6476 0.3822; 0.6577 0.4805 0.3760; 0.2104 0.1388 0.3702; 0.8719 0.2453 0.3596; 0.7827 0.8765 0.3461; 0.4340 0.9866 0.3377; 0.9898 0.6453 0.3285; 0.3776 0.4622 0.3196; 0.6075 0.2911 0.2852; 0.5650 0.8077 0.2759", "Hf": "0.2898 0.4683 0.6970; 0.2508 0.9863 0.6968; 0.8362 0.0678 0.6967; 0.8525 0.5318 0.6954; 0.6223 0.6423 0.6053; 0.1818 0.7149 0.6002; 0.6525 0.1182 0.5952; 0.2163 0.1938 0.5913; 0.9825 0.3031 0.5045; 0.5493 0.3769 0.5026; 0.0117 0.7733 0.4975; 0.5785 0.8472 0.4955; 0.3447 0.9565 0.4087; 0.9085 0.0321 0.4048; 0.3792 0.4354 0.3998; 0.9387 0.5079 0.3947; 0.7085 0.6184 0.3046; 0.7249 0.0824 0.3033; 0.3103 0.1639 0.3032; 0.2713 0.6819 0.3030"}}, "run_times": ["a crystal's r²SCAN+rVV10 relaxation in VASP, with steps from PET-MAD (12 atoms): 473 s on 16 vCPUs (AMD EPYC).", "a search of the faces with the learned potential PET-MAD, 7 runs (60 to 64 atoms): 140 to 352 s each on 16 vCPUs (AMD EPYC, Intel Xeon).", "a film's r²SCAN+rVV10 relaxation in VASP, with steps from PET-MAD, 4 runs (60 to 64 atoms): 736 to 1,839 s each on 16 vCPUs (AMD EPYC).", "relaxations with the learned potential PET-MAD, 3 runs (60 to 64 atoms): 25 to 54 s each on 8 vCPUs (AMD EPYC).", "a film's single points in VASP, in r²SCAN+rVV10, r²SCAN, PBEsol and the LDA, with Bader's charges by critic2, 2 runs (60 to 64 atoms): 888 to 1,031 s each on 16 vCPUs (AMD EPYC, Intel Xeon).", "a film's one-shot HSE06 single point in VASP, after one in r²SCAN+rVV10 (64 atoms): 1,065 s on 32 vCPUs (AMD EPYC).", "a crystal's single points in VASP, in r²SCAN+rVV10, r²SCAN, PBEsol and the LDA, with Bader's charges by critic2 (12 atoms): 330 s on 8 vCPUs (AMD EPYC).", "a crystal's one-shot HSE06 single point in VASP, after one in r²SCAN+rVV10, 2 runs (12 atoms): 135 to 345 s each on 8 vCPUs (AMD EPYC).", "a crystal's single points in VASP, in r²SCAN+rVV10, r²SCAN, PBEsol and the LDA, with Bader's charges by critic2 (12 atoms): 176 s on 16 vCPUs (AMD EPYC).", "a film's one-shot HSE06 single point in VASP, after one in r²SCAN+rVV10 (60 atoms): 1,817 s on 16 vCPUs (AMD EPYC).", "a molecule's r²SCAN+rVV10 relaxation in VASP, and its single points in the other functionals, 2 runs (2 to 3 atoms): 457 to 496 s each on 16 vCPUs (AMD EPYC)."]}